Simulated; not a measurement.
{"formula": "Ti3PdPt2Zn2Al", "space_group": "Amm2", "property": "Bader charges", "method": {"name": "r²SCAN, with Bader's analysis of the density", "program": "our DFT code", "known_error": "In our tests on over 100 crystals, our DFT code's and VASP's mean charges of an element differed by 0.01 e in the median, and by about 0.3 e at most, in perchlorates, where our DFT code's match a calculation with all the electrons."}, "notes": ["A Bader charge is not an oxidation state: in a salt it's usually smaller, and in an alloy it also counts how the atoms share the space.", "Our own script averages the atoms' charges, and gives any maximum of the density on a bond between two like atoms of a non-metal or metalloid to those atoms.", "Electrons between the atoms, as in an electride, count as an atom's unless the density has a maximum there.", "The values leave out spin–orbit coupling.", "The remaining notes are on the crystal's structure and ground state.", "r²SCAN can give a metal moments that are too large, or that the real one lacks, and can choose the wrong order."], "caution": "The crystal's structure or ground state is in some doubt; see the notes after the results.", "structure": {"cell": {"a": 2.845, "b": 12.868, "c": 7.406}, "sites": [["Ti", "2a", 0, 0, 0], ["Ti", "4d", 0, 0.1908, 0.4517], ["Pd", "2a", 0, 0, 0.6308], ["Pt", "4e", 0.5, 0.1636, 0.1385], ["Zn", "4e", 0.5, 0.1475, 0.7814], ["Al", "2b", 0.5, 0, 0.3453]], "relaxed_in": "r²SCAN", "starting_structure": "a calculated one from the Open Quantum Materials Database"}, "values": {"mean_charges_e": {"Ti": 1.39, "Pd": -1.65, "Pt": -1.97, "Zn": -0.06, "Al": 1.53}, "mean_basin_volumes_Å3": {"Ti": 10.3, "Pd": 21.6, "Pt": 23.5, "Zn": 13.9, "Al": 8.2}}, "ground_state": {"method": "r²SCAN", "program": "our DFT code", "energy_above_hull_meV_per_atom": 1, "magnetic_order": "ferrimagnetic", "kind_of_order_is_decided_in_this_method": false}, "notes_on_the_results": {"notes": ["The remaining notes are on the crystal's structure and ground state.", "The magnetic order is undecided, since the lowest states are too close to rank with confidence."]}, "run_times": {"this_property": ["Our DFT code, r²SCAN single point with Bader charges (9 atoms, 720 k-points, spin-polarised): 46 s on 16 vCPUs (AMD EPYC)."]}}